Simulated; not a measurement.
{"formula": "Y2Bi", "space_group": "P4/nmm", "property": "magnetic ordering temperature, exchange couplings and magnons", "method": {"name": "r²SCAN linear response, with a classical Monte Carlo", "program": "The DFT code and UppASD 6.0.2"}, "notes": ["The spins are turned slightly, with all the electrons free to relax, and the energy is mapped on E = −Σ J e·e over pairs of unit vectors, so a positive J favours parallel spins.", "The Curie–Weiss temperature is much rougher than an ordering temperature, and can have the wrong sign where couplings compete.", "A coupling's neighbours are the number of such pairs that an atom of its first site has, on average.", "An element's sites are numbered as they come in the structure.", "The values leave out spin–orbit coupling."], "caution": "Some of these results are doubtful; see the notes after them.", "structure": {"origin_choice": 2, "cell": {"a": 4.529, "c": 8.587}, "sites": [["Y", "2a", 0.75, 0.25, 0], ["Y", "2c", 0.25, 0.25, 0.3497], ["Bi", "2c", 0.25, 0.25, 0.7187]], "relaxed_in": "r²SCAN+rVV10", "starting_structure": "a calculated one from the Open Quantum Materials Database"}, "values": {"curie_temperature_K": 86, "mean_field_temperature_K": 181, "curie_weiss_temperature_K": 181, "model_keeps_the_order": true, "magnon_bandwidth_meV": 1010, "mean_spins_with_what_they_induce_μB": {"Y1": 0.29}, "chief_couplings": [{"pair": "Y1–Y1", "distance_Å": 3.2, "neighbours": 4, "J_meV": 16.4}, {"pair": "Y1–Y1", "distance_Å": 4.53, "neighbours": 4, "J_meV": -5.5}, {"pair": "Y1–Y1", "distance_Å": 6.41, "neighbours": 4, "J_meV": 0.26}, {"pair": "Y1–Y1", "distance_Å": 10.71, "neighbours": 8, "J_meV": 0.26}]}, "ground_state": {"method": "r²SCAN+rVV10", "program": "dft", "energy_above_hull_meV_per_atom": 1, "magnetic_order": "ferromagnetic", "kind_of_order_is_decided_in_this_method": false}, "notes_on_the_results": {"notes": ["No d or f shell in it has a moment of over 0.25 μB, so the model takes the atoms with the largest moments for its spins. Such moments needn't act as rigid spins, so its temperatures may be far off.", "In this calculation it is a metal.", "All of one atom's couplings add up to: Y1 +46.8 meV. The model fades them out between 12 and 24 Å, and each sum is of the faded ones, though the chief couplings are given whole.", "In the model this order is stable against every small turn, so no spiral, canting or other order lies lower.", "Moments this small change their size as they turn, which the model leaves out, so the temperatures may be wrong by a factor of two or more. Couplings that oppose this order cancel 38% of those that favour it. The Monte Carlo's figure is sensitive to errors in that share.", "The magnons are from linear spin-wave theory without anisotropy, and the stiffness D of ħω = Dq² is 609 meV Å², the geometric mean of three principal values that run from 380 to 770. That is an exchange stiffness A of 0.80 pJ/m. But the long waves depend too much on distant couplings for that to be given as a value. The higher magnons would be broadened by the electrons' spin flips. The model holds these small moments at a fixed size, so its magnons may be far off.", "The response is on a k-mesh of 486 points, with a smearing of 0.1 eV.", "A metal's distant couplings converge slowly. In our test on 142 metals of up to 16 atoms, by the force theorem, a k-mesh 1.5 times as fine, with the couplings faded out by 36 Å, changed the mean-field temperature by a median 1%. It changed those stiffnesses and magnon speeds that we would give as values by a median 3%, and one in ten by over 14%, and it reversed the order's stability against small turns in 9 of the metals.", "The remaining notes are on the crystal's structure and ground state.", "Learned potentials relaxed some other structures of this formula and put them higher, and DFT didn't calculate them, so one may still be lower.", "The magnetic order is undecided, since the lowest states are too close to rank with confidence. DFT often gives a metal weak moments that the real one lacks, so this one's may not be real."]}, "run_times": {"this_property": ["r²SCAN single point (6 atoms, 100 k-points, spin-polarised, light settings): 9 s on 4 vCPUs (AMD EPYC).", "r²SCAN single point with exchange couplings (6 atoms, 486 k-points, spin-polarised): 20 min on 8 vCPUs (Intel Xeon).", "UppASD, classical Heisenberg Monte Carlo temperature scan with the model's ground state and spin waves (2 spins and 644 couplings per cell, supercells of some thousands of spins): 5.9 min on 2 vCPUs (AMD EPYC).", "Together these used 2.9 vCPU-hours."]}}